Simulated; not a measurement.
{"property": "XPS core-level shifts at a defect", "host": "bixbyite In₂O₃", "formula": "In2O3", "space_group": "Ia-3", "defect": "Ag on a site of In", "symbol": "Ag_In(+2)", "charge": 2, "series": ["Core-level shifts of the host's atoms around a guest on a site of In in bixbyite In₂O₃"], "method": "Every value is calculated by DFT, and not measured, in the plane-wave PAW program VASP 6.6.1. The cell has 160 sites, on a lattice from r²SCAN in our DFT code, with one mean-value k-point, a cutoff of 410 eV and the PAW files Ag, In_d and O. The start is the lowest state of this charge in an earlier search of many sites, shapes and spins, in r²SCAN and HSE06. Its relaxation is in the meta-GGA r²SCAN, as a closed shell. That state's bonds, charges and core levels are used to choose at most three atoms, within 5.5 Å of the defect. On that structure, r²SCAN, the screened hybrid HSE06 and the GGA PBEsol give each one's binding energy as the difference of two total energies (ΔSCF), without and with a whole core hole. Its electron leaves the cell, the valence electrons relax, and the atoms and the other core electrons are held. The hole has no spin, and there is no spin–orbit coupling. Such an energy holds a constant of the PAW file, so only its shift is given, from a reference in the same supercell. Our own code aligns each cell with the perfect one by its far atoms' core levels, and takes out the potential of a charged defect's images, as Kumagai and Oba's point charges (Phys. Rev. B 89, 195205) in the crystal's calculated static permittivity. Bader charges are from critic2, with the smooth valence density summed in the whole density's basins, so they can differ from all-electron ones. The warm-ups start from neutral atoms' density, which in a charged cell draws a harmless warning from VASP's mixer (BRMIX).", "definitions": "A positive shift is to a higher binding energy. It's that between two peaks of one sample, with one Fermi level, in the limit of few defects. A defect that moves the Fermi level also moves all the peaks together, which isn't counted. A charged defect's own potential is counted, with no screening by free carriers or by a nearby defect of the other sign. The initial-state part is from the Kohn–Sham core level in the ground state, and the screening part is the rest, which is negative where the electrons screen the hole better than at the reference. The final state is the one that an SCF with a closed shell reached, and there are no satellites, widths or intensities. Few atoms lie beside a dilute defect, so a shift doesn't show that its peak could be seen. A small v is a vacancy.", "lab_check": "This method missed its lab check, whose mark was a mean miss of 25%. On 36 shifts of a host's atom with one or two known bonds changed, r²SCAN's mean miss was 0.63 eV, or 56% of the measured shifts' mean size (59% in HSE06 and 52% in PBEsol). Of the 34 that were measured at 0.3 eV or more, it gave 33 the right sign and 1 almost no shift, but it gave the smaller shift of Si–H in silicon the wrong sign. All are lines of O, C, Si, Ge or As, so no metal's line was checked, and none was measured at a lone defect in a bulk crystal. They are of the same bond at a surface, at an interface or in a film, where its strain, screening and charge differ. Our shift was too large in 13 of the 14 where our defect was charged (mostly O–H), and too small in 15 of the 22 where it was neutral. On 6 shifts between two forms of a guest, mostly in heavily doped or implanted samples, r²SCAN's mean miss was 2.55 eV (89%), with every sign right. Most of that miss is from two shifts in SiO₂ between forms of opposite charge, which it made about 2.5 times too large.", "known_error": "In our tests in r²SCAN, a cell about twice as large moved 35 shifts at 16 charged defects by a mean 0.02 eV (1.5% of their mean size) and at most 0.08, and 12 shifts at 6 neutral ones by a mean 0.04 eV (6%) and at most 0.15, at a deep defect in silicon. A cutoff of 600 eV with harder PAW files for the light elements moved 20 shifts by a mean 0.01 eV (0.7%). Like atoms' core levels in the perfect cells differ by up to 0.04 eV, and mostly by under 0.01, so a shift of under 0.1 eV means little. Searching 47 defects again, with three times the random moves, found a state that was over 0.1 eV lower at 5 of their 154 stable charges (3%), all in oxides.", "lines": [{"line": "Ag 3d", "atom": "Ag1", "which": "the defect's own Ag", "neighbours_in_r²SCAN": "6 O at 2.04 Å", "Bader_charge_in_r²SCAN_e": 1.44, "against": "the line of Ag_In(0) in the same crystal", "no_value": {"r²SCAN": "With the core hole, the far atoms feel about half of the usual charge or less, by a rough test of ours. So unless a filled defect level is only polarised, the valence band may have given the defect much of an electron, leaving a hole spread over the cell, whose energy this cell can't give."}}, {"line": "O 1s", "atom": "O2", "which": "the O whose bonds the defect changes most, or one of several such, which is on or near a site of its own, 2.0 Å from the nearest part of the defect", "neighbours_in_r²SCAN": "1 Ag at 2.04 Å and 3 In at 2.21 to 2.29 Å", "Bader_charge_in_r²SCAN_e": -1.06, "against": "the line of O in the perfect crystal", "no_value": {"r²SCAN": "With the core hole, the far atoms feel about half of the usual charge or less, by a rough test of ours. So unless a filled defect level is only polarised, the valence band may have given the defect much of an electron, leaving a hole spread over the cell, whose energy this cell can't give."}}, {"line": "In 3d", "atom": "In8", "which": "of the In at and around the defect, the one with the largest initial-state shift, which is on or near a site of its own, 3.4 Å from the nearest part of the defect", "neighbours_in_r²SCAN": "6 O at 2.12 to 2.29 Å", "Bader_charge_in_r²SCAN_e": 1.93, "against": "the line of In on the same kind of site in the perfect crystal", "shift_eV": {"r²SCAN": 0.67, "HSE06": 0.74, "PBEsol": 0.63}, "shift_from_the_mean_line_of_all_its_sites_eV": {"r²SCAN": 0.68, "HSE06": 0.76, "PBEsol": 0.64}, "agreement_between_methods": "The three methods agree on the sign. They span 0.11 eV, or 16% of their mean size.", "parts_in_r²SCAN_eV": {"initial_state": 0.75, "screening": -0.08}, "alignment_and_images_included_in_r²SCAN_eV": 0.5, "reference_sites_in_r²SCAN": [{"share": 0.25, "neighbours": "6 O at 2.18 Å", "Bader_charge_e": 1.94, "shift_from_the_mean_eV": -0.04}, {"is_this_atom's": true, "share": 0.75, "neighbours": "6 O at 2.13 to 2.23 Å", "Bader_charge_e": 1.93, "shift_from_the_mean_eV": 0.01}]}], "structure_in_r²SCAN": {"shape": "One Ag lies on a 6-fold site of In, with 6 O at 2.04 Å. The site of In that holds Ag is of kind 1 of 2, which has 6 O at 2.18 Å in the perfect crystal.", "largest_force_eV_per_Å": 0.04, "triplet_above_the_closed_shell_at_this_structure_and_k_point_eV": 0.99, "nearest_and_most_shifted_atoms": {"columns": "atom, x, y and z (Å from the defect's middle), Bader charge (e), and initial-state shift (eV; Ag 3d, In 3d and O 1s) from its own site in the perfect crystal, or for one of the defect's own atoms from its reference", "rows": ["Ag1 0.000 0.000 0.000 +1.44 +3.51", "O2 1.297 -0.872 1.316 -1.06 +1.70", "O3 1.317 1.296 -0.872 -1.06 +1.70", "O4 -1.297 0.872 -1.316 -1.06 +1.70", "O5 -1.317 -1.295 0.872 -1.06 +1.70", "O6 0.872 -1.317 -1.297 -1.06 +1.70", "O7 -0.872 1.318 1.298 -1.06 +1.70", "In8 2.551 -2.197 -0.017 +1.93 +0.75", "In9 2.197 0.017 -2.551 +1.93 +0.75", "In10 -2.550 2.198 0.017 +1.93 +0.75", "In11 0.017 -2.550 2.198 +1.93 +0.75", "In12 -0.017 2.551 -2.198 +1.93 +0.75", "In13 -2.197 -0.016 2.551 +1.93 +0.75", "In14 -0.040 -2.542 -2.898 +1.93 +0.71", "In15 2.899 0.040 2.542 +1.93 +0.71", "In16 -2.542 -2.898 -0.040 +1.93 +0.71", "O17 -4.048 1.407 -1.349 -1.26 +0.75", "O18 4.048 -1.407 1.350 -1.26 +0.75"]}, "references": {"Ag_In(0)": "One Ag lies on a 6-fold site of In, with 6 O at 2.00 to 2.53 Å. The site of In that holds Ag is of kind 2 of 2, which has 6 O at 2.13 to 2.23 Å in the perfect crystal."}, "primitive_cell_Å": ["5.0785 5.0785 5.0785", "5.0785 -5.0785 -5.0785", "-5.0785 5.0785 -5.0785"], "supercell_matrix": [[-1, 1, 0], [-1, -1, -2], [-1, -2, -1]], "nearest_image_Å": 14.4}, "run_times": ["r²SCAN relaxation in VASP, with core levels and a triplet's single point, 2 runs (160 atoms): 916 to 1,583 s each on 16 vCPUs (AMD EPYC).", "r²SCAN relaxation of the perfect cell in VASP, with core levels and Bader charges (160 atoms): 545 s on 16 vCPUs (AMD EPYC).", "r²SCAN single point in VASP, and its Bader charges in critic2, 3 runs (160 atoms): 668 to 965 s each on 16 vCPUs (AMD EPYC).", "r²SCAN single points without a core hole and with each, in VASP, from a semilocal warm-up, 4 runs (160 atoms): 1,473 to 2,932 s each on 16 vCPUs (AMD EPYC).", "HSE06 single point without a core hole, in VASP, from a semilocal warm-up, 2 runs (160 atoms): 1,614 to 2,176 s each on 16 vCPUs (AMD EPYC, Intel Xeon).", "HSE06 single point with a core hole, in VASP, from a semilocal warm-up, 3 runs (160 atoms): 1,408 to 2,491 s each on 16 vCPUs (AMD EPYC, Intel Xeon).", "PBEsol single points without a core hole and with each, in VASP, from a semilocal warm-up, 2 runs (160 atoms): 1,126 to 3,178 s each on 16 vCPUs (AMD EPYC).", "PBEsol single point without a core hole, in VASP, from a semilocal warm-up (160 atoms): 215 s on 16 vCPUs (AMD EPYC)."]}